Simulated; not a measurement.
{"formula": "TaV4B6", "space_group": "Cmmm", "property": "relaxed structure and formation energy", "method": {"name": "r²SCAN", "program": "dft", "known_error": "On alloys and other crystals with few anions or none in our tests, it missed measured formation enthalpies by 0.05 eV per atom and volumes by 1.5% on average. Its competing phases and elements may have used one too. Put on one zero, their energies agreed within 0.13 meV per atom in nine of ten, but about one magnetic run in fifty ended in another state."}, "notes": ["A learned potential took the relaxation's first steps, and DFT finished it. No distortion of lower symmetry was looked for, except any that an order of spins or orbitals brings, so the crystal may be unstable against one.", "The values with spin–orbit coupling rest on a further run, with no atom moved. All the others leave it out.", "The hull is built from a list of measured and predicted phases of these elements, in the same method. Most of those were relaxed by a learned potential and then loosely by DFT, which in a few left the potential's cell as it was.", "In our tests the cohesive energies of 22 transition metals missed by 0.4 eV per atom on average, and a compound carries its elements' errors in proportion.", "The states at the Fermi level are averaged over about 0.1 eV.", "A label such as V1 counts that element's sites, in the structure's order.", "The formation energy is relative to bcc Ta, bcc V and α-rhombohedral B.", "Our list of phases has no other structure of this formula, so none was compared."], "structure": {"cell": {"a": 3.006, "b": 21.34, "c": 3.106}, "sites": [["Ta", "2a", 0, 0, 0], ["V", "4i", 0, 0.3815, 0], ["V", "4j", 0, 0.1957, 0.5], ["B", "4i", 0, 0.2737, 0], ["B", "4j", 0, 0.0883, 0.5], ["B", "4j", 0, 0.4563, 0.5]], "relaxed_in": "r²SCAN", "before_relaxation": {"source": "a calculated one from the Open Quantum Materials Database", "space_group": "Cmmm", "cell": {"a": 3.009, "b": 21.399, "c": 3.114}, "sites": [["Ta", "2a", 0, 0, 0], ["V", "4i", 0, 0.3811, 0], ["V", "4j", 0, 0.1956, 0.5], ["B", "4i", 0, 0.2735, 0], ["B", "4j", 0, 0.0882, 0.5], ["B", "4j", 0, 0.4562, 0.5]]}}, "values": {"formation_energy_eV_per_atom": -0.871, "energy_above_hull_meV_per_atom": 18, "cohesive_energy_eV_per_atom": 6.67, "band_gap_eV": 0.0, "states_at_fermi_level_per_eV_per_atom": 0.32, "unenhanced_sommerfeld_coefficient_mJ_per_K2_per_mol_of_atoms": 0.76, "density_g_per_cm3": 7.5, "volume_Å3_per_atom": 9.05, "magnetic_order": "none", "formation_energy_with_spin_orbit_eV_per_atom": -0.87, "band_gap_with_spin_orbit_eV": 0.0, "states_at_fermi_level_with_spin_orbit_per_eV_per_atom": 0.32, "dimensions_of_bonding": 3, "is_polar": false, "nearest_neighbours_Å": {"B–B": 1.78, "V–B": 2.23, "Ta–B": 2.35}, "neighbours": {"Ta": "12 B (8 at 2.35 and 4 at 2.44 Å), 4 V at 2.94 Å and 4 Ta (2 at 3.01 and 2 at 3.11 Å)", "V1": "7 B (2 at 2.23, 4 at 2.25 and 1 at 2.30 Å), 8 V (4 at 2.72, 2 at 3.01 and 2 at 3.11 Å) and 2 Ta at 2.94 Å", "V2": "7 B (4 at 2.26, 2 at 2.28 and 1 at 2.29 Å) and 10 V at 2.72 to 3.11 Å", "B1": "2 B at 1.81 Å (112° apart) and 7 V (4 at 2.26, 2 at 2.28 and 1 at 2.30 Å)", "B2": "2 B at 1.78 Å (115° apart), 5 V (4 at 2.25 and 1 at 2.29 Å) and 2 Ta at 2.44 Å", "B3": "3 B (2 at 1.78 and 1 at 1.86 Å), 2 V at 2.23 Å and 4 Ta at 2.35 Å"}, "lowest_mixture_of_other_formulas": [{"formula": "V3B4", "space_group": "P-4m2", "share_of_atoms": 0.636, "formation_energy_eV_per_atom": -0.882, "structure_is_from": "our own calculations"}, {"formula": "TaB", "space_group": "Cmcm", "share_of_atoms": 0.182, "formation_energy_eV_per_atom": -0.884, "structure_is_from": "the Materials Project"}, {"formula": "VB", "space_group": "Cmcm", "share_of_atoms": 0.182, "formation_energy_eV_per_atom": -0.917, "structure_is_from": "the Materials Project"}], "energy_above_that_mixture_meV_per_atom": 18}, "notes_on_the_results": {"notes": ["The relaxed crystal is itself among the listed phases, one from OQMD.", "No lower state came from starting with parallel spins."]}, "run_times": {"relaxation_and_ground_state": ["The learned potential PET-OMat, first guess at the structure, which DFT may not use (11 atoms): 10 s on 4 vCPUs (AMD EPYC).", "r²SCAN single point, 3 runs (11 atoms): from 14 s (495 k-points, light settings) to 26 s (1,040 k-points) on 4 vCPUs (AMD EPYC), summing to 57 s.", "r²SCAN single point, 2 runs (11 atoms, 495 k-points, spin-polarised, light settings): 9 s each on 16 vCPUs (AMD EPYC).", "r²SCAN relaxation, 2 runs (11 atoms): 13 s (1,040 k-points, 4 steps) and 14 s (432 k-points, 6 steps) on 16 vCPUs (AMD EPYC).", "r²SCAN single point with band energies (11 atoms, 585 k-points, bands at 463 k-points): 11 s on 16 vCPUs (AMD EPYC).", "r²SCAN single point with density of states (11 atoms, 200 k-points, 1,600-point k-mesh for the density of states): 7 s on 16 vCPUs (AMD EPYC).", "r²SCAN+SOC single point with density of states (11 atoms, 200 k-points, 1,600-point k-mesh for the density of states): 20 s on 16 vCPUs (AMD EPYC).", "Together these used 27 vCPU-minutes."]}}